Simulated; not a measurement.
{"formula": "Ba2PdAg", "space_group": "Fm-3m", "property": "Bader charges", "method": {"name": "r²SCAN, with Bader's analysis of the density", "program": "our DFT code", "known_error": "In our tests on over 100 crystals, our DFT code's and VASP's mean charges of an element differed by 0.01 e in the median, and by about 0.3 e at most, in perchlorates, where our DFT code's match a calculation with all the electrons."}, "notes": ["A Bader charge is not an oxidation state: in a salt it's usually smaller, and in an alloy it also counts how the atoms share the space.", "Our own script averages the atoms' charges, and gives any maximum of the density on a bond between two like atoms of a non-metal or metalloid to those atoms.", "Electrons between the atoms, as in an electride, count as an atom's unless the density has a maximum there."], "caution": "The crystal's structure or ground state is in some doubt; see the notes after the results.", "structure": {"cell": {"a": 7.921}, "sites": [["Ba", "8c", 0.25, 0.25, 0.25], ["Pd", "4a", 0, 0, 0], ["Ag", "4b", 0.5, 0.5, 0.5]], "relaxed_in": "r²SCAN", "starting_structure": "a calculated one from the Alexandria database"}, "values": {"mean_charges_e": {"Ba": 1.15, "Pd": -1.35, "Ag": -0.95}, "mean_basin_volumes_Å3": {"Ba": 28.0, "Pd": 35.2, "Ag": 32.9}}, "ground_state": {"method": "r²SCAN", "program": "our DFT code", "energy_above_hull_meV_per_atom": 49, "magnetic_order": "none"}, "notes_on_the_results": {"notes": ["The remaining notes are on the crystal's structure and ground state.", "Another structure of this formula, one from OQMD in space group P2_1/m, lies 47 meV per atom below the crystal."]}, "run_times": {"this_property": ["Our DFT code, r²SCAN single point with Bader charges (4 atoms, 12×12×12 k-mesh): 8 s on 4 vCPUs (AMD EPYC)."]}}